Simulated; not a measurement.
{"formula": "BaMo3(BO3)4", "space_group": "C2", "property": "Bader charges", "method": {"name": "r²SCAN+U (U = 2.7 eV on Mo), with Bader's analysis of the density", "program": "our DFT code", "known_error": "In our tests on over 100 crystals, our DFT code's and VASP's mean charges of an element differed by 0.01 e in the median, and by about 0.3 e at most, in perchlorates, where our DFT code's match a calculation with all the electrons."}, "notes": ["Sites are numbered by element in the order of the structure's list, and are given only where an element's atoms differ by 0.05 e or more.", "A Bader charge is not an oxidation state: in a salt it's usually smaller, and in an alloy it also counts how the atoms share the space.", "Our own script averages the atoms' charges, and gives any maximum of the density on a bond between two like atoms of a non-metal or metalloid to those atoms.", "The remaining notes are on the crystal's structure and ground state.", "The gap in r²SCAN+U may be too narrow, but a U on Mo or W can also open a gap in a crystal that is really a metal.", "r²SCAN+U can choose the wrong magnetic order, or give one to a crystal that really has none.", "With a U, an order of the d orbitals can distort a crystal far more than it really does."], "caution": "The crystal's structure or ground state is in some doubt; see the notes after the results.", "values": {"mean_charges_e": {"Ba": 1.64, "Mo": 2.19, "B": 2.42, "O": -1.49}, "charges_of_unlike_sites_e": {"Mo1": 2.45, "Mo2": 2.06, "O1": -1.5, "O2": -1.51, "O3": -1.47, "O4": -1.52, "O5": -1.52, "O6": -1.46, "O7": -1.47}, "mean_basin_volumes_Å3": {"Ba": 21.9, "Mo": 12.1, "B": 1.6, "O": 13.8}}, "structure": {"cell": {"a": 7.881, "b": 9.833, "c": 6.368, "beta": 111.31}, "sites": [["Ba", "2a", 0, 0, 0], ["Mo", "2a", 0, 0.4409, 0], ["Mo", "4c", 0.2229, 0.7763, 0.5573], ["B", "2b", 0, 0.0587, 0.5], ["B", "2b", 0, 0.4984, 0.5], ["B", "4c", 0.2203, 0.7189, 0.0646], ["O", "2b", 0, 0.6378, 0.5], ["O", "2b", 0, 0.9166, 0.5], ["O", "4c", 0.0631, 0.4276, 0.354], ["O", "4c", 0.0894, 0.1226, 0.3826], ["O", "4c", 0.1797, 0.7887, 0.2196], ["O", "4c", 0.182, 0.5832, 0.0175], ["O", "4c", 0.1992, 0.2897, 0.07]], "relaxed_in": "r²SCAN+U (U = 2.7 eV on Mo)", "starting_structure": "a calculated one from the Alexandria database"}, "ground_state": {"method": "r²SCAN+U", "program": "our DFT code", "energy_above_hull_meV_per_atom": 66, "magnetic_order": "antiferromagnetic"}, "notes_on_the_results": {"notes": ["The remaining notes are on the crystal's structure and ground state.", "The crystal's relaxation began in space group R32 with 20 atoms in the primitive cell, and didn't keep that symmetry.", "Against the structure on which the magnetic orders were first compared, the lowest one's relaxation shifts atoms by up to 0.11 Å.", "A U works against bonds between atoms of Mo or W, and favours moments in their place. In this crystal, atoms of Mo or W have moments, and their polyhedra share edges or faces. Not all such neighbours really bond. But if these do, their moments, their couplings and the gap may be false, and a form with shorter bonds may be more stable. An oxide may also seem much more stable than it is: of 36 with such moments, the U lowered the energy above the hull in 28, and by over 100 meV per atom in 11."]}, "run_times": {"this_property": ["Our DFT code, r²SCAN+U single point with Bader charges (40 atoms, 96 k-points, spin-polarised): 79 s on 16 vCPUs (AMD EPYC)."]}}